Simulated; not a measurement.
{"material": "amorphous Nd₀.₇Y₀.₃O₁.₅ on 4H-SiC", "family": "amorphous insulators on GaN and silicon carbide", "design": {"channel": "4H-SiC", "host": "Nd", "guest": "Y", "share": 0.3, "nitrogen": 0}, "what": "one periodic stack of partly crystallised Nd₀.₇Y₀.₃O₁.₅ and 4H-SiC(0001), with two interfaces", "formula": "Nd25Y11C120H24O66Si120", "method": "Quenched from the melt with the learned potential PET-MAD, and partly relaxed in r²SCAN (our DFT code) with the channel's inner planes held. The barriers use this stack's line-up, HSE06 edges for the channel, and dielectric-dependent PBE0 edges for the vibrating glass. The channel is two mirrored halves, whose backs are capped with hydrogen and face each other across a gap.", "check_against_measurements": {"summary": "Barriers for holes were compared with 18 photoemission values from three groups, mostly of simple oxides on GaN. A change of insulator within one group's values was 0.63 eV off, against 1.03 eV for predicting no change, but among the metal oxides alone it was hardly better than predicting no change. Barriers for electrons failed the same check (1.6 eV off, no better than no change), and oxynitrides, the interface's own dipole and the other properties are unchecked.", "properties": {"barrier for holes": {"bar": "missed, with an error in a change of 0.63 eV, where 0.5 was allowed and predicting no change gives 1.03", "least_change_taken_as_resolved": "0.65 eV"}}, "failed": {"barrier for electrons": "an error in a change of 1.63 eV, against a bar of 0.50 and 1.60 for predicting no change"}}, "known_limit": "Against 12 measured cases on GaN and SiC, ten of this method's conduction edges were within about 0.8 eV, as often high as low. MgO's was about 3 eV too low, and that of an oxide of Al and Ti 1.5 eV too high. So a change in the barrier for electrons between insulators was no better than predicting none. Where our DFT code holds a lanthanide's 4f shell in the core, it uses pslibrary's PAW files with an added f projector. That projector was set by agreement with VASP, so a repeat in VASP isn't wholly independent.", "caveats": ["The learned potential treated Nd as La. DFT has Nd with its 4f shell in the core, so the edges leave out any 4f levels.", "By our own rule, a cell is partly crystallised if its cations' strongest Bragg peak is over half a perfect crystal's. Glassy ones have 0.15 to 0.4 of it, and some lie between.", "The hybrid's gaps of these glasses can miss those of real films by about 2 eV either way. Silica's is 9.9 eV against a measured 8.9 (Afanas'ev and Stesmans, 2000), and MgO's barriers on GaN are 2.3 eV for holes and 0.1 for electrons, against a measured 1.2 and 2.8 (Supardan and colleagues, 2019)."], "caution": "Some of these results are doubtful; see the notes after them.", "quench_ps": 13.8, "partly_crystallised": true, "strongest_bragg_peak_of_the_cations": 0.598, "barriers_ev": {"electrons": -0.139, "holes": 2.073}, "r2scan_gap_at_one_k_point_ev": 1.772, "largest_force_left_ev_angstrom": 0.049, "structure_from_learned_potential": {"lattice_angstrom": [[9.228, 5.328, 0.0], [-9.228, 5.328, 0.0], [0.0, 0.0, 46.251]], "sites_fractional": [["Si", 0.9976, 0.4989, 0.5929], ["Si", 0.1661, 0.837, 0.5943], ["Si", 0.9974, 0.0001, 0.5931], ["Si", 0.1677, 0.3371, 0.593], ["Si", 0.334, 0.6694, 0.5932], ["Si", 0.3273, 0.168, 0.593], ["Si", 0.4991, 0.5004, 0.5879], ["Si", 0.6649, 0.8304, 0.5931], ["Si", 0.4972, 0.0001, 0.5933], ["Si", 0.6606, 0.3323, 0.5927], ["Si", 0.8304, 0.6632, 0.593], ["Si", 0.8302, 0.1672, 0.5947], ["C", 0.1659, 0.6685, 0.58], ["C", 0.3314, 0.0019, 0.5794], ["C", 0.1629, 0.168, 0.5789], ["C", 0.3321, 0.5029, 0.5782], ["C", 0.4997, 0.8342, 0.5793], ["C", 0.4954, 0.3316, 0.5782], ["C", 0.667, 0.6671, 0.578], ["C", 0.8303, 0.0001, 0.5798], ["C", 0.6644, 0.1665, 0.5795], ["C", 0.8305, 0.4976, 0.5789], ["C", 0.9982, 0.8328, 0.5796], ["C", 0.9983, 0.3325, 0.5797], ["Si", 0.1665, 0.6673, 0.5388], ["Si", 0.3328, 0.0002, 0.5386], ["Si", 0.1657, 0.1666, 0.5383], ["Si", 0.3331, 0.5005, 0.5376], ["Si", 0.5, 0.8337, 0.5385], ["Si", 0.4992, 0.3327, 0.5376], ["Si", 0.667, 0.6669, 0.5376], ["Si", 0.8327, 0.0003, 0.5387], ["Si", 0.6665, 0.1665, 0.5386], ["Si", 0.8331, 0.4995, 0.5383], ["Si", 0.0, 0.8333, 0.5387], ["Si", 0.9993, 0.3326, 0.5386], ["C", 0.1667, 0.5, 0.5246], ["C", 0.3333, 0.8333, 0.5246], ["C", 0.1667, 1.0, 0.5246], ["C", 0.3333, 0.3333, 0.5246], ["C", 0.5, 0.6667, 0.5246], ["C", 0.5, 0.1667, 0.5246], ["C", 0.6667, 0.5, 0.5246], ["C", 0.8333, 0.8333, 0.5246], ["C", 0.6667, 1.0, 0.5246], ["C", 0.8333, 0.3333, 0.5246], ["C", 0.0, 0.6667, 0.5246], ["C", 0.0, 0.1667, 0.5246], ["Si", 0.1667, 0.5, 0.4836], ["Si", 0.3333, 0.8333, 0.4836], ["Si", 0.1667, 1.0, 0.4836], ["Si", 0.3333, 0.3333, 0.4836], ["Si", 0.5, 0.6667, 0.4836], ["Si", 0.5, 0.1667, 0.4836], ["Si", 0.6667, 0.5, 0.4836], ["Si", 0.8333, 0.8333, 0.4836], ["Si", 0.6667, 1.0, 0.4836], ["Si", 0.8333, 0.3333, 0.4836], ["Si", 0.0, 0.6667, 0.4836], ["Si", 0.0, 0.1667, 0.4836], ["C", 0.1667, 0.6667, 0.47], ["C", 0.3333, 0.0, 0.47], ["C", 0.1667, 0.1667, 0.47], ["C", 0.3333, 0.5, 0.47], ["C", 0.5, 0.8333, 0.47], ["C", 0.5, 0.3333, 0.47], ["C", 0.6667, 0.6667, 0.47], ["C", 0.8333, 0.0, 0.47], ["C", 0.6667, 0.1667, 0.47], ["C", 0.8333, 0.5, 0.47], ["C", 0.0, 0.8333, 0.47], ["C", 0.0, 0.3333, 0.47], ["Si", 0.1667, 0.6667, 0.4292], ["Si", 0.3333, 0.0, 0.4292], ["Si", 0.1667, 0.1667, 0.4292], ["Si", 0.3333, 0.5, 0.4292], ["Si", 0.5, 0.8333, 0.4292], ["Si", 0.5, 0.3333, 0.4292], ["Si", 0.6667, 0.6667, 0.4292], ["Si", 0.8333, 0.0, 0.4292], ["Si", 0.6667, 0.1667, 0.4292], ["Si", 0.8333, 0.5, 0.4292], ["Si", 0.0, 0.8333, 0.4292], ["Si", 0.0, 0.3333, 0.4292], ["C", 1.0, 0.5, 0.4157], ["C", 0.1667, 0.8333, 0.4157], ["C", 0.0, 0.0, 0.4157], ["C", 0.1667, 0.3333, 0.4157], ["C", 0.3333, 0.6667, 0.4157], ["C", 0.3333, 0.1667, 0.4157], ["C", 0.5, 0.5, 0.4157], ["C", 0.6667, 0.8333, 0.4157], ["C", 0.5, 1.0, 0.4157], ["C", 0.6667, 0.3333, 0.4157], ["C", 0.8333, 0.6667, 0.4157], ["C", 0.8333, 0.1667, 0.4157], ["Si", 1.0, 0.5, 0.3748], ["Si", 0.1667, 0.8333, 0.3748], ["Si", 0.0, 0.0, 0.3748], ["Si", 0.1667, 0.3333, 0.3748], ["Si", 0.3333, 0.6667, 0.3748], ["Si", 0.3333, 0.1667, 0.3748], ["Si", 0.5, 0.5, 0.3748], ["Si", 0.6667, 0.8333, 0.3748], ["Si", 0.5, 1.0, 0.3748], ["Si", 0.6667, 0.3333, 0.3748], ["Si", 0.8333, 0.6667, 0.3748], ["Si", 0.8333, 0.1667, 0.3748], ["C", 0.1667, 0.6667, 0.3611], ["C", 0.3333, 0.0, 0.3611], ["C", 0.1667, 0.1667, 0.3611], ["C", 0.3333, 0.5, 0.3611], ["C", 0.5, 0.8333, 0.3611], ["C", 0.5, 0.3333, 0.3611], ["C", 0.6667, 0.6667, 0.3611], ["C", 0.8333, 0.0, 0.3611], ["C", 0.6667, 0.1667, 0.3611], ["C", 0.8333, 0.5, 0.3611], ["C", 0.0, 0.8333, 0.3611], ["C", 0.0, 0.3333, 0.3611], ["H", 0.1667, 0.6667, 0.338], ["H", 0.3333, 0.0, 0.338], ["H", 0.1667, 0.1667, 0.338], ["H", 0.3333, 0.5, 0.338], ["H", 0.5, 0.8333, 0.338], ["H", 0.5, 0.3333, 0.338], ["H", 0.6667, 0.6667, 0.338], ["H", 0.8333, 0.0, 0.338], ["H", 0.6667, 0.1667, 0.338], ["H", 0.8333, 0.5, 0.338], ["H", 0.0, 0.8333, 0.338], ["H", 0.0, 0.3333, 0.338], ["Si", 0.9962, 0.4993, 0.9993], ["Si", 0.1672, 0.8332, 0.9979], ["Si", 0.0042, 0.002, 0.0002], ["Si", 0.1648, 0.3339, 0.0075], ["Si", 0.3309, 0.6649, 0.9978], ["Si", 0.3348, 0.1804, 0.9995], ["Si", 0.5068, 0.5051, 0.0003], ["Si", 0.6695, 0.8355, 0.9992], ["Si", 0.5002, 0.0005, 0.9988], ["Si", 0.6676, 0.3346, 0.9985], ["Si", 0.837, 0.6734, 0.9987], ["Si", 0.8333, 0.1621, 0.0005], ["C", 0.1666, 0.6662, 0.0125], ["C", 0.3333, 0.0058, 0.0115], ["C", 0.1669, 0.169, 0.015], ["C", 0.335, 0.5014, 0.013], ["C", 0.4984, 0.8319, 0.0123], ["C", 0.5037, 0.3379, 0.0137], ["C", 0.6697, 0.6706, 0.0137], ["C", 0.8353, 0.9986, 0.0142], ["C", 0.6669, 0.1671, 0.013], ["C", 0.8324, 0.5026, 0.0129], ["C", 0.0036, 0.835, 0.0133], ["C", 0.998, 0.334, 0.0141], ["Si", 0.1667, 0.6673, 0.0537], ["Si", 0.3334, 0.0011, 0.0534], ["Si", 0.1666, 0.1662, 0.0556], ["Si", 0.3343, 0.5011, 0.055], ["Si", 0.4995, 0.8332, 0.0537], ["Si", 0.5014, 0.334, 0.0543], ["Si", 0.6679, 0.6675, 0.0543], ["Si", 0.833, 0.9989, 0.0545], ["Si", 0.6661, 0.1665, 0.054], ["Si", 0.833, 0.5009, 0.0539], ["Si", 0.0004, 0.8329, 0.054], ["Si", 0.999, 0.3334, 0.0553], ["C", 0.1667, 0.5, 0.0679], ["C", 0.3333, 0.8333, 0.0679], ["C", 0.1667, 1.0, 0.0679], ["C", 0.3333, 0.3333, 0.0679], ["C", 0.5, 0.6667, 0.0679], ["C", 0.5, 0.1667, 0.0679], ["C", 0.6667, 0.5, 0.0679], ["C", 0.8333, 0.8333, 0.0679], ["C", 0.6667, 1.0, 0.0679], ["C", 0.8333, 0.3333, 0.0679], ["C", 0.0, 0.6667, 0.0679], ["C", 0.0, 0.1667, 0.0679], ["Si", 0.1667, 0.5, 0.1089], ["Si", 0.3333, 0.8333, 0.1089], ["Si", 0.1667, 1.0, 0.1089], ["Si", 0.3333, 0.3333, 0.1089], ["Si", 0.5, 0.6667, 0.1089], ["Si", 0.5, 0.1667, 0.1089], ["Si", 0.6667, 0.5, 0.1089], ["Si", 0.8333, 0.8333, 0.1089], ["Si", 0.6667, 1.0, 0.1089], ["Si", 0.8333, 0.3333, 0.1089], ["Si", 0.0, 0.6667, 0.1089], ["Si", 0.0, 0.1667, 0.1089], ["C", 0.1667, 0.6667, 0.1225], ["C", 0.3333, 0.0, 0.1225], ["C", 0.1667, 0.1667, 0.1225], ["C", 0.3333, 0.5, 0.1225], ["C", 0.5, 0.8333, 0.1225], ["C", 0.5, 0.3333, 0.1225], ["C", 0.6667, 0.6667, 0.1225], ["C", 0.8333, 0.0, 0.1225], ["C", 0.6667, 0.1667, 0.1225], ["C", 0.8333, 0.5, 0.1225], ["C", 0.0, 0.8333, 0.1225], ["C", 0.0, 0.3333, 0.1225], ["Si", 0.1667, 0.6667, 0.1633], ["Si", 0.3333, 0.0, 0.1633], ["Si", 0.1667, 0.1667, 0.1633], ["Si", 0.3333, 0.5, 0.1633], ["Si", 0.5, 0.8333, 0.1633], ["Si", 0.5, 0.3333, 0.1633], ["Si", 0.6667, 0.6667, 0.1633], ["Si", 0.8333, 0.0, 0.1633], ["Si", 0.6667, 0.1667, 0.1633], ["Si", 0.8333, 0.5, 0.1633], ["Si", 0.0, 0.8333, 0.1633], ["Si", 0.0, 0.3333, 0.1633], ["C", 1.0, 0.5, 0.1768], ["C", 0.1667, 0.8333, 0.1768], ["C", 0.0, 0.0, 0.1768], ["C", 0.1667, 0.3333, 0.1768], ["C", 0.3333, 0.6667, 0.1768], ["C", 0.3333, 0.1667, 0.1768], ["C", 0.5, 0.5, 0.1768], ["C", 0.6667, 0.8333, 0.1768], ["C", 0.5, 1.0, 0.1768], ["C", 0.6667, 0.3333, 0.1768], ["C", 0.8333, 0.6667, 0.1768], ["C", 0.8333, 0.1667, 0.1768], ["Si", 1.0, 0.5, 0.2178], ["Si", 0.1667, 0.8333, 0.2178], ["Si", 0.0, 0.0, 0.2178], ["Si", 0.1667, 0.3333, 0.2178], ["Si", 0.3333, 0.6667, 0.2178], ["Si", 0.3333, 0.1667, 0.2178], ["Si", 0.5, 0.5, 0.2178], ["Si", 0.6667, 0.8333, 0.2178], ["Si", 0.5, 1.0, 0.2178], ["Si", 0.6667, 0.3333, 0.2178], ["Si", 0.8333, 0.6667, 0.2178], ["Si", 0.8333, 0.1667, 0.2178], ["C", 0.1667, 0.6667, 0.2314], ["C", 0.3333, 0.0, 0.2314], ["C", 0.1667, 0.1667, 0.2314], ["C", 0.3333, 0.5, 0.2314], ["C", 0.5, 0.8333, 0.2314], ["C", 0.5, 0.3333, 0.2314], ["C", 0.6667, 0.6667, 0.2314], ["C", 0.8333, 0.0, 0.2314], ["C", 0.6667, 0.1667, 0.2314], ["C", 0.8333, 0.5, 0.2314], ["C", 0.0, 0.8333, 0.2314], ["C", 0.0, 0.3333, 0.2314], ["H", 0.1667, 0.6667, 0.2545], ["H", 0.3333, 0.0, 0.2545], ["H", 0.1667, 0.1667, 0.2545], ["H", 0.3333, 0.5, 0.2545], ["H", 0.5, 0.8333, 0.2545], ["H", 0.5, 0.3333, 0.2545], ["H", 0.6667, 0.6667, 0.2545], ["H", 0.8333, 0.0, 0.2545], ["H", 0.6667, 0.1667, 0.2545], ["H", 0.8333, 0.5, 0.2545], ["H", 0.0, 0.8333, 0.2545], ["H", 0.0, 0.3333, 0.2545], ["Y", 0.3188, 0.4375, 0.9368], ["O", 0.5099, 0.5137, 0.9652], ["O", 0.8446, 0.4982, 0.909], ["O", 0.0806, 0.1928, 0.7394], ["Y", 0.8682, 0.9873, 0.7312], ["O", 0.0613, 0.4124, 0.7847], ["O", 0.0239, 0.0242, 0.8926], ["Nd", 0.4393, 0.5391, 0.655], ["O", 0.642, 0.1909, 0.7885], ["O", 0.1545, 0.9928, 0.6824], ["Y", 0.3911, 0.5363, 0.7988], ["O", 0.4918, 0.995, 0.6285], ["O", 0.8497, 0.9839, 0.7817], ["Y", 0.5285, 0.5834, 0.8737], ["Y", 0.3199, 0.0619, 0.7905], ["O", 0.3877, 0.0526, 0.8363], ["O", 0.6221, 0.6353, 0.7911], ["Nd", 0.8986, 0.8008, 0.7986], ["O", 0.2431, 0.8494, 0.8979], ["O", 0.9417, 0.194, 0.8338], ["O", 0.5614, 0.7283, 0.6873], ["Nd", 0.3173, 0.7376, 0.8583], ["O", 0.3694, 0.6162, 0.9042], ["O", 0.1234, 0.0376, 0.8163], ["O", 0.7062, 0.7098, 0.9066], ["O", 0.3314, 0.8675, 0.6926], ["O", 0.6421, 0.3297, 0.6273], ["O", 0.3658, 0.3282, 0.6825], ["O", 0.1125, 0.655, 0.7351], ["O", 0.8772, 0.0285, 0.6846], ["Nd", 0.7993, 0.3577, 0.661], ["O", 0.4568, 0.3922, 0.9049], ["O", 0.8233, 0.1691, 0.6302], ["O", 0.3683, 0.3072, 0.789], ["O", 0.3922, 0.9076, 0.7653], ["Nd", 0.1193, 0.1849, 0.6634], ["O", 0.9198, 0.8166, 0.7235], ["O", 0.1126, 0.7457, 0.8329], ["O", 0.8191, 0.6549, 0.6276], ["Y", 0.3714, 0.0594, 0.6598], ["Nd", 0.8113, 0.9677, 0.8645], ["Y", 0.6195, 0.429, 0.7948], ["Nd", 0.8534, 0.572, 0.7302], ["O", 0.9976, 0.0014, 0.6282], ["Y", 0.8743, 0.9071, 0.933], ["O", 0.8608, 0.536, 0.7956], ["O", 0.3245, 0.644, 0.9623], ["O", 0.9225, 0.6036, 0.682], ["Nd", 0.5426, 0.2395, 0.8671], ["O", 0.615, 0.4024, 0.745], ["O", 0.2382, 0.5243, 0.6896], ["O", 0.6468, 0.9593, 0.7379], ["Nd", 0.1596, 0.6842, 0.7863], ["O", 0.6159, 0.4695, 0.8447], ["O", 0.0886, 0.5393, 0.8729], ["O", 0.0266, 0.0141, 0.9659], ["O", 0.1888, 0.3558, 0.6278], ["Nd", 0.0803, 0.4129, 0.73], ["O", 0.8399, 0.156, 0.9662], ["Y", 0.1783, 0.902, 0.7246], ["O", 0.6651, 0.336, 0.9632], ["Y", 0.6794, 0.5209, 0.9343], ["Nd", 0.7983, 0.2562, 0.9294], ["O", 0.3197, 0.4885, 0.8451], ["O", 0.8413, 0.346, 0.7189], ["O", 0.6773, 0.8412, 0.9639], ["Nd", 0.8862, 0.5751, 0.8607], ["Nd", 0.4151, 0.7436, 0.7224], ["O", 0.3271, 0.211, 0.9651], ["Nd", 0.3366, 0.0416, 0.9359], ["O", 0.32, 0.175, 0.6279], ["Nd", 0.5321, 0.8468, 0.9272], ["Nd", 0.1144, 0.6163, 0.9267], ["Nd", 0.1458, 0.9506, 0.8607], ["Nd", 0.5968, 0.1623, 0.7328], ["O", 0.9945, 0.4945, 0.6281], ["O", 0.5485, 0.1232, 0.908], ["O", 0.4961, 0.9938, 0.9634], ["Y", 0.8534, 0.3203, 0.8094], ["O", 0.1728, 0.8451, 0.6298], ["O", 0.1734, 0.8262, 0.9626], ["O", 0.8378, 0.6884, 0.9634], ["O", 0.9826, 0.4805, 0.9647], ["O", 0.5892, 0.1515, 0.6824], ["Nd", 0.9104, 0.8148, 0.6643], ["Nd", 0.6513, 0.9643, 0.6625], ["O", 0.3507, 0.117, 0.7402], ["O", 0.3809, 0.7307, 0.8082], ["Nd", 0.3755, 0.3411, 0.7317], ["O", 0.661, 0.8133, 0.6281], ["O", 0.0965, 0.3684, 0.9208], ["Nd", 0.1642, 0.664, 0.6613], ["O", 0.8838, 0.802, 0.8476], ["O", 0.1152, 0.8735, 0.7722], ["O", 0.5677, 0.8108, 0.8605], ["Nd", 0.1142, 0.345, 0.8723], ["O", 0.3317, 0.5336, 0.7522], ["Nd", 0.0793, 0.1942, 0.7926], ["O", 0.7751, 0.3258, 0.8518], ["O", 0.339, 0.6649, 0.6285], ["O", 0.7617, 0.0153, 0.9106], ["Nd", 0.5908, 0.9345, 0.7895]]}, "structure_after_r2scan": {"lattice_angstrom": [[9.228, 5.328, 0.0], [-9.228, 5.328, 0.0], [0.0, 0.0, 46.251]], "sites_fractional": [["Si", 0.9972, 0.4971, 0.5933], ["Si", 0.1659, 0.8349, 0.5943], ["Si", 0.9966, 0.9972, 0.5935], ["Si", 0.1674, 0.3338, 0.5936], ["Si", 0.332, 0.6692, 0.5933], ["Si", 0.326, 0.1642, 0.5937], ["Si", 0.4997, 0.4992, 0.5835], ["Si", 0.6628, 0.8293, 0.5933], ["Si", 0.4987, 0.9985, 0.5934], ["Si", 0.6623, 0.3318, 0.5931], ["Si", 0.8319, 0.6628, 0.5936], ["Si", 0.8309, 0.1669, 0.595], ["C", 0.1645, 0.6664, 0.58], ["C", 0.3324, 0.0006, 0.5798], ["C", 0.1629, 0.1657, 0.5794], ["C", 0.3325, 0.5016, 0.579], ["C", 0.4984, 0.8323, 0.5792], ["C", 0.4951, 0.3297, 0.5788], ["C", 0.6673, 0.6662, 0.5784], ["C", 0.8299, 0.9987, 0.5804], ["C", 0.6651, 0.1662, 0.5797], ["C", 0.8307, 0.4971, 0.5793], ["C", 0.9983, 0.8316, 0.5798], ["C", 0.9995, 0.3317, 0.5801], ["Si", 0.1662, 0.6673, 0.5388], ["Si", 0.3326, 0.9997, 0.5388], ["Si", 0.1651, 0.1657, 0.5386], ["Si", 0.3325, 0.5004, 0.5373], ["Si", 0.4997, 0.8338, 0.5385], ["Si", 0.4991, 0.3316, 0.5373], ["Si", 0.6678, 0.6675, 0.5372], ["Si", 0.8326, 0.0004, 0.539], ["Si", 0.6671, 0.1665, 0.5388], ["Si", 0.8335, 0.4994, 0.5386], ["Si", 0.0002, 0.8329, 0.5388], ["Si", 0.9992, 0.332, 0.5389], ["C", 0.1667, 0.5, 0.5246], ["C", 0.3333, 0.8333, 0.5246], ["C", 0.1667, 1.0, 0.5246], ["C", 0.3333, 0.3333, 0.5246], ["C", 0.5, 0.6667, 0.5246], ["C", 0.5, 0.1667, 0.5246], ["C", 0.6667, 0.5, 0.5246], ["C", 0.8333, 0.8333, 0.5246], ["C", 0.6667, 1.0, 0.5246], ["C", 0.8333, 0.3333, 0.5246], ["C", 0.0, 0.6667, 0.5246], ["C", 0.0, 0.1667, 0.5246], ["Si", 0.1667, 0.5, 0.4836], ["Si", 0.3333, 0.8333, 0.4836], ["Si", 0.1667, 1.0, 0.4836], ["Si", 0.3333, 0.3333, 0.4836], ["Si", 0.5, 0.6667, 0.4836], ["Si", 0.5, 0.1667, 0.4836], ["Si", 0.6667, 0.5, 0.4836], ["Si", 0.8333, 0.8333, 0.4836], ["Si", 0.6667, 1.0, 0.4836], ["Si", 0.8333, 0.3333, 0.4836], ["Si", 0.0, 0.6667, 0.4836], ["Si", 0.0, 0.1667, 0.4836], ["C", 0.1667, 0.6667, 0.47], ["C", 0.3333, 0.0, 0.47], ["C", 0.1667, 0.1667, 0.47], ["C", 0.3333, 0.5, 0.47], ["C", 0.5, 0.8333, 0.47], ["C", 0.5, 0.3333, 0.47], ["C", 0.6667, 0.6667, 0.47], ["C", 0.8333, 0.0, 0.47], ["C", 0.6667, 0.1667, 0.47], ["C", 0.8333, 0.5, 0.47], ["C", 0.0, 0.8333, 0.47], ["C", 0.0, 0.3333, 0.47], ["Si", 0.1667, 0.6667, 0.4292], ["Si", 0.3333, 0.0, 0.4292], ["Si", 0.1667, 0.1667, 0.4292], ["Si", 0.3333, 0.5, 0.4292], ["Si", 0.5, 0.8333, 0.4292], ["Si", 0.5, 0.3333, 0.4292], ["Si", 0.6667, 0.6667, 0.4292], ["Si", 0.8333, 0.0, 0.4292], ["Si", 0.6667, 0.1667, 0.4292], ["Si", 0.8333, 0.5, 0.4292], ["Si", 0.0, 0.8333, 0.4292], ["Si", 0.0, 0.3333, 0.4292], ["C", 1.0, 0.5, 0.4157], ["C", 0.1667, 0.8333, 0.4157], ["C", 0.0, 0.0, 0.4157], ["C", 0.1667, 0.3333, 0.4157], ["C", 0.3333, 0.6667, 0.4157], ["C", 0.3333, 0.1667, 0.4157], ["C", 0.5, 0.5, 0.4157], ["C", 0.6667, 0.8333, 0.4157], ["C", 0.5, 1.0, 0.4157], ["C", 0.6667, 0.3333, 0.4157], ["C", 0.8333, 0.6667, 0.4157], ["C", 0.8333, 0.1667, 0.4157], ["Si", 1.0, 0.5, 0.3748], ["Si", 0.1667, 0.8333, 0.3748], ["Si", 0.0, 0.0, 0.3748], ["Si", 0.1667, 0.3333, 0.3748], ["Si", 0.3333, 0.6667, 0.3748], ["Si", 0.3333, 0.1667, 0.3748], ["Si", 0.5, 0.5, 0.3748], ["Si", 0.6667, 0.8333, 0.3748], ["Si", 0.5, 1.0, 0.3748], ["Si", 0.6667, 0.3333, 0.3748], ["Si", 0.8333, 0.6667, 0.3748], ["Si", 0.8333, 0.1667, 0.3748], ["C", 0.1667, 0.6667, 0.3611], ["C", 0.3333, 0.0, 0.3611], ["C", 0.1667, 0.1667, 0.3611], ["C", 0.3333, 0.5, 0.3611], ["C", 0.5, 0.8333, 0.3611], ["C", 0.5, 0.3333, 0.3611], ["C", 0.6667, 0.6667, 0.3611], ["C", 0.8333, 0.0, 0.3611], ["C", 0.6667, 0.1667, 0.3611], ["C", 0.8333, 0.5, 0.3611], ["C", 0.0, 0.8333, 0.3611], ["C", 0.0, 0.3333, 0.3611], ["H", 0.1667, 0.6667, 0.338], ["H", 0.3333, 0.0, 0.338], ["H", 0.1667, 0.1667, 0.338], ["H", 0.3333, 0.5, 0.338], ["H", 0.5, 0.8333, 0.338], ["H", 0.5, 0.3333, 0.338], ["H", 0.6667, 0.6667, 0.338], ["H", 0.8333, 0.0, 0.338], ["H", 0.6667, 0.1667, 0.338], ["H", 0.8333, 0.5, 0.338], ["H", 0.0, 0.8333, 0.338], ["H", 0.0, 0.3333, 0.338], ["Si", 0.9979, 0.4996, 0.9986], ["Si", 0.1682, 0.8329, 0.9974], ["Si", 0.0046, 0.0019, 0.0005], ["Si", 0.1652, 0.3325, 0.0084], ["Si", 0.3317, 0.665, 0.9973], ["Si", 0.3361, 0.1772, 0.9992], ["Si", 0.5076, 0.5031, 1.0], ["Si", 0.6701, 0.8353, 0.9986], ["Si", 0.5006, 0.9994, 0.9987], ["Si", 0.6697, 0.3346, 0.9983], ["Si", 0.838, 0.6734, 0.9988], ["Si", 0.8335, 0.1615, 0.0004], ["C", 0.1674, 0.666, 0.012], ["C", 0.3341, 0.0038, 0.0115], ["C", 0.1686, 0.1684, 0.015], ["C", 0.3357, 0.5008, 0.0125], ["C", 0.4994, 0.8314, 0.0119], ["C", 0.5046, 0.3364, 0.0134], ["C", 0.6698, 0.67, 0.0133], ["C", 0.8355, 0.9982, 0.014], ["C", 0.6673, 0.1664, 0.0127], ["C", 0.8343, 0.5026, 0.0126], ["C", 0.0049, 0.835, 0.0132], ["C", 0.9987, 0.3336, 0.0138], ["Si", 0.1667, 0.6673, 0.0534], ["Si", 0.3335, 0.0007, 0.0533], ["Si", 0.1668, 0.166, 0.0556], ["Si", 0.3343, 0.5008, 0.0549], ["Si", 0.4996, 0.833, 0.0534], ["Si", 0.5018, 0.3338, 0.0541], ["Si", 0.6679, 0.6675, 0.054], ["Si", 0.8328, 0.9985, 0.0543], ["Si", 0.666, 0.1663, 0.0538], ["Si", 0.8334, 0.501, 0.0536], ["Si", 0.0006, 0.8328, 0.0539], ["Si", 0.9989, 0.3333, 0.0552], ["C", 0.1667, 0.5, 0.0679], ["C", 0.3333, 0.8333, 0.0679], ["C", 0.1667, 1.0, 0.0679], ["C", 0.3333, 0.3333, 0.0679], ["C", 0.5, 0.6667, 0.0679], ["C", 0.5, 0.1667, 0.0679], ["C", 0.6667, 0.5, 0.0679], ["C", 0.8333, 0.8333, 0.0679], ["C", 0.6667, 1.0, 0.0679], ["C", 0.8333, 0.3333, 0.0679], ["C", 0.0, 0.6667, 0.0679], ["C", 0.0, 0.1667, 0.0679], ["Si", 0.1667, 0.5, 0.1089], ["Si", 0.3333, 0.8333, 0.1089], ["Si", 0.1667, 1.0, 0.1089], ["Si", 0.3333, 0.3333, 0.1089], ["Si", 0.5, 0.6667, 0.1089], ["Si", 0.5, 0.1667, 0.1089], ["Si", 0.6667, 0.5, 0.1089], ["Si", 0.8333, 0.8333, 0.1089], ["Si", 0.6667, 1.0, 0.1089], ["Si", 0.8333, 0.3333, 0.1089], ["Si", 0.0, 0.6667, 0.1089], ["Si", 0.0, 0.1667, 0.1089], ["C", 0.1667, 0.6667, 0.1225], ["C", 0.3333, 0.0, 0.1225], ["C", 0.1667, 0.1667, 0.1225], ["C", 0.3333, 0.5, 0.1225], ["C", 0.5, 0.8333, 0.1225], ["C", 0.5, 0.3333, 0.1225], ["C", 0.6667, 0.6667, 0.1225], ["C", 0.8333, 0.0, 0.1225], ["C", 0.6667, 0.1667, 0.1225], ["C", 0.8333, 0.5, 0.1225], ["C", 0.0, 0.8333, 0.1225], ["C", 0.0, 0.3333, 0.1225], ["Si", 0.1667, 0.6667, 0.1633], ["Si", 0.3333, 0.0, 0.1633], ["Si", 0.1667, 0.1667, 0.1633], ["Si", 0.3333, 0.5, 0.1633], ["Si", 0.5, 0.8333, 0.1633], ["Si", 0.5, 0.3333, 0.1633], ["Si", 0.6667, 0.6667, 0.1633], ["Si", 0.8333, 0.0, 0.1633], ["Si", 0.6667, 0.1667, 0.1633], ["Si", 0.8333, 0.5, 0.1633], ["Si", 0.0, 0.8333, 0.1633], ["Si", 0.0, 0.3333, 0.1633], ["C", 1.0, 0.5, 0.1768], ["C", 0.1667, 0.8333, 0.1768], ["C", 0.0, 0.0, 0.1768], ["C", 0.1667, 0.3333, 0.1768], ["C", 0.3333, 0.6667, 0.1768], ["C", 0.3333, 0.1667, 0.1768], ["C", 0.5, 0.5, 0.1768], ["C", 0.6667, 0.8333, 0.1768], ["C", 0.5, 1.0, 0.1768], ["C", 0.6667, 0.3333, 0.1768], ["C", 0.8333, 0.6667, 0.1768], ["C", 0.8333, 0.1667, 0.1768], ["Si", 1.0, 0.5, 0.2178], ["Si", 0.1667, 0.8333, 0.2178], ["Si", 0.0, 0.0, 0.2178], ["Si", 0.1667, 0.3333, 0.2178], ["Si", 0.3333, 0.6667, 0.2178], ["Si", 0.3333, 0.1667, 0.2178], ["Si", 0.5, 0.5, 0.2178], ["Si", 0.6667, 0.8333, 0.2178], ["Si", 0.5, 1.0, 0.2178], ["Si", 0.6667, 0.3333, 0.2178], ["Si", 0.8333, 0.6667, 0.2178], ["Si", 0.8333, 0.1667, 0.2178], ["C", 0.1667, 0.6667, 0.2314], ["C", 0.3333, 0.0, 0.2314], ["C", 0.1667, 0.1667, 0.2314], ["C", 0.3333, 0.5, 0.2314], ["C", 0.5, 0.8333, 0.2314], ["C", 0.5, 0.3333, 0.2314], ["C", 0.6667, 0.6667, 0.2314], ["C", 0.8333, 0.0, 0.2314], ["C", 0.6667, 0.1667, 0.2314], ["C", 0.8333, 0.5, 0.2314], ["C", 0.0, 0.8333, 0.2314], ["C", 0.0, 0.3333, 0.2314], ["H", 0.1667, 0.6667, 0.2545], ["H", 0.3333, 0.0, 0.2545], ["H", 0.1667, 0.1667, 0.2545], ["H", 0.3333, 0.5, 0.2545], ["H", 0.5, 0.8333, 0.2545], ["H", 0.5, 0.3333, 0.2545], ["H", 0.6667, 0.6667, 0.2545], ["H", 0.8333, 0.0, 0.2545], ["H", 0.6667, 0.1667, 0.2545], ["H", 0.8333, 0.5, 0.2545], ["H", 0.0, 0.8333, 0.2545], ["H", 0.0, 0.3333, 0.2545], ["Y", 0.3347, 0.4559, 0.9346], ["O", 0.5122, 0.51, 0.9648], ["O", 0.8554, 0.5034, 0.9086], ["O", 0.0892, 0.1973, 0.7402], ["Y", 0.8785, 0.9866, 0.7303], ["O", 0.0895, 0.4231, 0.7869], ["O", 0.0387, 0.024, 0.8926], ["Nd", 0.4234, 0.547, 0.6578], ["O", 0.6681, 0.1685, 0.7864], ["O", 0.1598, 0.9878, 0.6823], ["Y", 0.3816, 0.5344, 0.7983], ["O", 0.498, 0.9908, 0.6287], ["O", 0.8594, 0.9792, 0.7815], ["Y", 0.5494, 0.6014, 0.8724], ["Y", 0.3243, 0.0681, 0.7915], ["O", 0.3951, 0.0853, 0.8382], ["O", 0.6207, 0.6408, 0.7921], ["Nd", 0.9153, 0.8065, 0.7993], ["O", 0.2555, 0.8554, 0.8971], ["O", 0.9525, 0.1979, 0.8347], ["O", 0.5647, 0.7384, 0.6868], ["Nd", 0.3269, 0.7363, 0.8583], ["O", 0.3868, 0.6401, 0.9037], ["O", 0.1271, 0.0372, 0.8159], ["O", 0.7192, 0.7178, 0.9062], ["O", 0.3269, 0.8602, 0.692], ["O", 0.6419, 0.3288, 0.6278], ["O", 0.3609, 0.3385, 0.6846], ["O", 0.113, 0.6491, 0.7364], ["O", 0.89, 0.0237, 0.6837], ["Nd", 0.8, 0.3551, 0.6605], ["O", 0.4733, 0.4073, 0.9034], ["O", 0.8243, 0.171, 0.6307], ["O", 0.3678, 0.3097, 0.789], ["O", 0.3952, 0.8944, 0.7622], ["Nd", 0.1324, 0.1769, 0.6625], ["O", 0.9264, 0.8117, 0.7236], ["O", 0.1248, 0.7517, 0.8327], ["O", 0.8196, 0.6577, 0.6281], ["Y", 0.3794, 0.0501, 0.6597], ["Nd", 0.8287, 0.974, 0.8643], ["Y", 0.6279, 0.4472, 0.7962], ["Nd", 0.8622, 0.5665, 0.7303], ["O", 0.9976, 0.9961, 0.6287], ["Y", 0.8838, 0.9151, 0.9327], ["O", 0.8693, 0.5445, 0.7932], ["O", 0.3256, 0.645, 0.9616], ["O", 0.9217, 0.5967, 0.6818], ["Nd", 0.5563, 0.2565, 0.8688], ["O", 0.6234, 0.4022, 0.7462], ["O", 0.2401, 0.535, 0.6894], ["O", 0.656, 0.9572, 0.7368], ["Nd", 0.1713, 0.6918, 0.7862], ["O", 0.6329, 0.4837, 0.8451], ["O", 0.0973, 0.5465, 0.873], ["O", 0.0284, 0.0172, 0.9663], ["O", 0.1939, 0.3528, 0.6284], ["Nd", 0.096, 0.4193, 0.7305], ["O", 0.8388, 0.1552, 0.966], ["Y", 0.1874, 0.9011, 0.7252], ["O", 0.6732, 0.3386, 0.9628], ["Y", 0.6883, 0.5261, 0.9344], ["Nd", 0.8102, 0.2685, 0.9303], ["O", 0.3295, 0.4992, 0.8462], ["O", 0.854, 0.3432, 0.7201], ["O", 0.6779, 0.8422, 0.9631], ["Nd", 0.8974, 0.5803, 0.8611], ["Nd", 0.4188, 0.7489, 0.7217], ["O", 0.3303, 0.2022, 0.9646], ["Nd", 0.3431, 0.0397, 0.936], ["O", 0.3199, 0.1676, 0.6289], ["Nd", 0.5501, 0.8693, 0.9265], ["Nd", 0.1294, 0.6223, 0.9267], ["Nd", 0.1561, 0.9515, 0.8604], ["Nd", 0.6101, 0.1626, 0.7337], ["O", 0.9923, 0.4916, 0.6286], ["O", 0.5635, 0.1353, 0.909], ["O", 0.4947, 0.9907, 0.9631], ["Y", 0.8647, 0.3241, 0.8085], ["O", 0.1731, 0.8416, 0.6299], ["O", 0.1768, 0.8278, 0.9618], ["O", 0.8404, 0.6901, 0.9636], ["O", 0.9883, 0.4824, 0.9638], ["O", 0.5997, 0.1437, 0.683], ["Nd", 0.9169, 0.8146, 0.665], ["Nd", 0.6657, 0.9682, 0.662], ["O", 0.3625, 0.1174, 0.7411], ["O", 0.3852, 0.7342, 0.8084], ["Nd", 0.3855, 0.3399, 0.7333], ["O", 0.653, 0.8074, 0.6282], ["O", 0.11, 0.3799, 0.9198], ["Nd", 0.1576, 0.6633, 0.661], ["O", 0.8944, 0.8029, 0.848], ["O", 0.1263, 0.8773, 0.7727], ["O", 0.585, 0.8237, 0.8587], ["Nd", 0.1222, 0.3544, 0.8712], ["O", 0.3444, 0.5373, 0.7502], ["Nd", 0.0785, 0.1889, 0.7922], ["O", 0.7807, 0.3369, 0.8488], ["O", 0.329, 0.6608, 0.6287], ["O", 0.7788, 0.0294, 0.9094], ["Nd", 0.6017, 0.923, 0.787]]}, "definitions": "The barrier for holes is the channel's valence edge less the insulator's, and that for electrons is the insulator's conduction edge less the channel's. By our own rule, the glass's valence edge passes over one filled level for every 20 anions, which in oxides usually puts it 0.2 to 0.7 eV under the highest, and with nitrogen can put it further. Its conduction edge passes over up to as many empty levels that are spread over fewer than ten atoms.", "notes_on_the_results": {"caveats": ["Half or more of this design's stacks partly crystallised, so its mean barriers aren't those of a wholly amorphous insulator."]}, "run_times": ["r²SCAN and HSE06 on the channel's crystal in our DFT code (8 atoms): 8 s on 16 vCPUs (Intel Xeon).", "melt, quench and vibrations of the glass with PET-MAD, 6 runs (100 atoms): 1,674 to 1,857 s each on 4 vCPUs (AMD EPYC).", "r²SCAN relaxation of the glass in our DFT code, 6 runs (100 atoms): 216 to 1,035 s each on 16 vCPUs (Intel Xeon).", "levels of the glass in our DFT code, once with HSE06 and twice with dielectric-dependent PBE0, 6 runs (100 atoms): 353 to 1,358 s each on 16 vCPUs (Intel Xeon).", "melt and quench of the insulator on the channel with PET-MAD, 10 runs (270 atoms): 1,074 to 1,555 s each on 16 vCPUs (AMD EPYC).", "r²SCAN relaxation of the stack in our DFT code, 10 runs (366 atoms): 333 to 855 s each on 16 vCPUs (Intel Xeon)."]}